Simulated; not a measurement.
{"formula": "AuScAs2O7", "space_group": "C2", "property": "Mössbauer parameters", "of": {"nucleus": "197Au"}, "method": {"name": "r²SCAN", "program": "dft", "known_error": "Those of linear gold(I) were 11 to 38% too small, and those of square-planar gold(III) up to 1.9 mm/s off, most of all where the measured one is near zero."}, "notes": ["Spin–orbit coupling is left out, which can move the gradients at and beside Au. In our tests it moved some heavy elements' by next to nothing, and Bi's in Bi₂Se₃ by over half.", "The line was fitted to shifts from −1.47 to +2.45 mm/s, so one outside that range may be further off.", "The remaining notes are on the crystal's structure and ground state.", "In our tests on compounds of Rh, Ir, Pd, Pt or Au with oxygen or a halogen, the gap in r²SCAN was typically 30 to 50% narrower than HSE06's, which may itself be too wide.", "With spin–orbit coupling a gap in r²SCAN is usually too narrow, so it needn't be nearer the real one than the gap without."], "caution": "The crystal's structure or ground state is in some doubt; see the notes after the results.", "values": {"sites": {"Au": {"isomer_shift_mm_per_s": null, "quadrupole_splitting_mm_per_s": -2.63, "Vzz_1e21_V_per_m2": -24.7, "asymmetry": 0.17, "Vzz_axis": "at 14° to its shortest bond (to O)"}}}, "structure": {"cell": {"a": 7.041, "b": 8.383, "c": 5.055, "beta": 101.44}, "sites": [["Au", "2a", 0, 0, 0], ["Sc", "2a", 0, 0.5478, 0], ["As", "4c", 0.2157, 0.2144, 0.4273], ["O", "2b", 0, 0.1367, 0.5], ["O", "4c", 0.1284, 0.7264, 0.2795], ["O", "4c", 0.1634, 0.3809, 0.2514], ["O", "4c", 0.2217, 0.5634, 0.7671]], "relaxed_in": "r²SCAN", "starting_structure": "a calculated one from the Open Quantum Materials Database"}, "ground_state": {"method": "r²SCAN", "program": "dft", "energy_above_hull_meV_per_atom": 104, "magnetic_order": "none"}, "notes_on_the_results": {"notes": ["The parameters are for atoms at rest. Velocities are for the γ ray of 77.3 keV. The splitting has the sign of eQVzz, for the ground level's tabulated quadrupole moment Q of +547 mb (Stone, IAEA, INDC(NDS)-0833, 2021).", "At Au the isomer shift comes out as −4.26 mm/s.", "By Löwdin's projections in the DFT code, Au's d orbitals hold 9.74 electrons, and dxy + dx²−y² − (dxz + dyz)/2 − dz² is +0.20, with z along the axis of Vzz. These counts move charge from anions to cations, so they compare only between sites with like neighbours, and to about 0.03 electron. A positive imbalance makes Vzz more positive, but uneven p orbitals, which aren't counted, often outweigh it.", "The isomer shift is against a source in Pt, from the density at the nucleus by a straight line that is fitted to the measured shifts of 12 sites. It misses those by nearly a fifth of their range, so the shift isn't given as a value.", "The remaining notes are on the crystal's structure and ground state.", "The crystal's relaxation moved far from the starting structure."]}, "run_times": {"this_property": ["r²SCAN single point with electric field gradients (11 atoms, 288 k-points): 53 s on 4 vCPUs (Intel Xeon).", "r²SCAN single point (11 atoms, 288 k-points): 54 s on 4 vCPUs (AMD EPYC).", "Together these used 7.1 vCPU-minutes."]}}